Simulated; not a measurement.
{"formula": "Li2In2GeSe6", "space_group": "Cc", "property": "relaxed structure and ground state", "method": {"name": "r²SCAN+rVV10", "program": "dft", "in_general": "The crystal is relaxed with density functional theory in a plane-wave PAW code, using r²SCAN+rVV10, with spin. That is r²SCAN, a meta-GGA functional, with the nonlocal rVV10 term for dispersion forces. DFT starts from a learned potential's guess (PET-MAD or PET-OMat) where that lies near the starting structure, and from the starting structure too where the guess goes far. A few collinear magnetic orders are tried wherever a moment survives, and the relaxation keeps the starting symmetry unless such an order lowers it. All this is at 0 K, for perfectly ordered crystals, without zero-point energy, spin–orbit coupling or a Hubbard U."}, "structure": {"cell": {"a": 12.762, "b": 7.449, "c": 12.694, "beta": 110.04}, "sites": [["Li", "4a", 0, 0.1005, 0], ["Li", "4a", 0.211, 0.2947, 0.6676], ["In", "4a", 0.0234, 0.4068, 0.3142], ["In", "4a", 0.3458, 0.0702, 0.0102], ["Ge", "4a", 0.275, 0.2336, 0.2517], ["Se", "4a", 0.0182, 0.2549, 0.4971], ["Se", "4a", 0.1965, 0.2623, 0.0577], ["Se", "4a", 0.2031, 0.9775, 0.3061], ["Se", "4a", 0.2299, 0.4859, 0.3371], ["Se", "4a", 0.3972, 0.2301, 0.6235], ["Se", "4a", 0.4684, 0.2491, 0.3031]], "relaxed_in": "r²SCAN+rVV10", "starting_structure": "a measured one from the Crystallography Open Database", "before_relaxation": {"space_group": "Cc", "cell": {"a": 12.723, "b": 7.453, "c": 12.67, "beta": 109.83}, "sites": [["Li", "4a", 0, 0.099, 0], ["Li", "4a", 0.2073, 0.306, 0.6514], ["In", "4a", 0.0189, 0.4084, 0.3067], ["In", "4a", 0.3421, 0.0711, 0.0029], ["Ge", "4a", 0.2721, 0.2323, 0.2472], ["Se", "4a", 0.0131, 0.2558, 0.4877], ["Se", "4a", 0.1963, 0.264, 0.0536], ["Se", "4a", 0.1995, 0.9772, 0.3009], ["Se", "4a", 0.2247, 0.4853, 0.3295], ["Se", "4a", 0.3947, 0.2253, 0.6164], ["Se", "4a", 0.4654, 0.248, 0.299]]}}, "values": {"volume_Å3_per_atom": 25.77, "density_g_per_cm3": 4.63, "formation_energy_eV_per_atom": -0.823, "cohesive_energy_eV_per_atom": 3.44, "band_gap_eV": 1.63, "least_direct_gap_eV": 1.63, "magnetic_order": "none"}, "measured": ["Measured at an unlisted temperature: a = 12.723 Å, b = 7.453 Å, c = 12.670 Å and β = 109.83° (Yin et al., Inorganic Chemistry, 2012; COD 4329226). The relaxed volume is 0.3% larger. In the measured cell, the relaxed fractional coordinates put every atom within 0.15 Å of its measured place."], "notes_on_the_results": {"notes": ["Relaxed Li₂In₂GeSe₆: space group Cc, 22 atoms in the primitive cell, 25.77 Å³ per atom, 4.63 g/cm³", "Neighbours: Li1 and Li2 have 4 Se at 2.64 to 2.71 Å [LiSe₄, with angles of 84 to 123°]. In1 and In2 have 4 Se at 2.60 to 2.64 Å [InSe₄, with angles of 89 to 118°]. Ge has 4 Se (1 at 2.32, 2 at 2.33 and 1 at 2.34 Å) [GeSe₄ tetrahedron, angles 104 to 116°]. Se1 and Se5 have 2 In at 2.60 to 2.62 Å and 2 Li at 2.66 to 2.68 Å. Se2, Se3, Se4 and Se6 have 1 Ge at 2.32 to 2.34 Å, 1 In at 2.61 to 2.64 Å and 1 Li at 2.64 to 2.71 Å. The shortest Li–Ge distance is 3.67 Å, In–Ge 3.69 Å and In–In 3.90 Å.", "DFT ends in this structure both from the starting structure and from a learned potential's guess.", "Formation energy: −0.823 eV per atom, from bcc Li (space group Im-3m), fcc In (space group Fm-3m), Ge (space group Fd-3m) and trigonal Se (space group P3_121).", "Magnetism: no moments survive from a start with parallel spins.", "Band gap (r²SCAN+rVV10): 1.63 eV, direct, at Γ."]}, "run_times": {"this_calculation": ["The learned potential PET-MAD, first guess at the structure, which DFT may not use (22 atoms): 12 s on 4 vCPUs (AMD EPYC).", "r²SCAN+rVV10 single point, 3 runs (22 atoms): from 12 s to 21 s (both of those: 18 k-points, spin-polarised) on 16 vCPUs, summing to 48 s.", "r²SCAN+rVV10 relaxation, 2 runs (22 atoms): 11 s (15 k-points, 5 steps) and 14 s (18 k-points, 6 steps) on 16 vCPUs (AMD EPYC).", "r²SCAN+rVV10 single point with band energies, 3 runs (22 atoms, 18 k-points): from 7 s (bands at 5 k-points) to 32 s (bands at 54 k-points) on 16 vCPUs, summing to 56 s.", "Together these used 35 vCPU-minutes."]}}